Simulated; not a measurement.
{"formula": "Na2Co2B12O21", "space_group": "C2/c", "property": "effective masses", "method": {"name": "r²SCAN+U without spin–orbit coupling or phonons, as the bare bands' conductivity masses, averaged over each edge's carriers at 300 K", "program": "The DFT code and BoltzTraP2 26.3.1"}, "notes": ["A carrier's mass is the harmonic mean over directions.", "The distance to the next band is the least at one k-point, among the states within 0.1 eV of the edge.", "The masses are averaged over magnetic domains.", "The moments are held in their order, which a real crystal may have lost at 300 K. Another order, even of nearly the same energy, can halve or double a heavy mass.", "Values are capped at 50 mₑ. A heavier mass is only rough, and the interpolation's noise can make it far too light.", "These masses can depend strongly on the U, and with the same U two codes differed by a quarter in one of our tests. Real carriers in such a crystal may hop as small polarons, which are left out.", "The remaining notes are on the crystal's structure and ground state.", "In our tests on oxides, the gap in r²SCAN with a U missed measured ones by 0.5 eV on average, and was about as often too wide as too narrow.", "r²SCAN+U can choose the wrong magnetic order, or give one to a crystal that really has none."], "caution": "Some of these results are doubtful; see the notes after them.", "values": {"electron_mass_mₑ": "over 50", "electron_masses_by_direction_mₑ": {"at 2° from c": "over 50", "along b": "over 50", "at 2° from the normal to the bc plane": "over 50"}, "electron_density_of_states_mass_mₑ": 28, "effective_density_of_conduction_states_at_300_K_per_cm3": 3.7e+21, "distance_to_the_next_conduction_band_of_its_spin_eV": 0.0, "hole_mass_mₑ": "over 50", "hole_masses_by_direction_mₑ": {"along b": 24, "at 19° from the normal to the bc plane": "over 50", "at 19° from c": "over 50"}, "hole_density_of_states_mass_mₑ": 14, "effective_density_of_valence_states_at_300_K_per_cm3": 1.3e+21, "distance_to_the_next_valence_band_of_its_spin_eV": 0.0}, "structure": {"cell": {"a": 22.721, "b": 4.566, "c": 17.143, "beta": 123.82}, "sites": [["Na", "8f", 0.1409, 0.0479, 0.4914], ["Co", "8f", 0.0478, 0.0061, 0.1054], ["B", "8f", 0.0143, 0.4495, 0.8271], ["B", "8f", 0.0566, 0.4821, 0.9924], ["B", "8f", 0.0883, 0.1449, 0.798], ["B", "8f", 0.1609, 0.4693, 0.1556], ["B", "8f", 0.1652, 0.2498, 0.2941], ["B", "8f", 0.2453, 0.3703, 0.8175], ["O", "4e", 0, 0.3761, 0.25], ["O", "8f", 0.0274, 0.3735, 0.4069], ["O", "8f", 0.0409, 0.2017, 0.9959], ["O", "8f", 0.0492, 0.2349, 0.706], ["O", "8f", 0.0769, 0.2586, 0.8615], ["O", "8f", 0.1038, 0.366, 0.5744], ["O", "8f", 0.1327, 0.2699, 0.1988], ["O", "8f", 0.1436, 0.0535, 0.3336], ["O", "8f", 0.1949, 0.2824, 0.1213], ["O", "8f", 0.208, 0.32, 0.7239], ["O", "8f", 0.2208, 0.43, 0.3549]], "relaxed_in": "r²SCAN+U (U = 2.3 eV on Co)", "starting_structure": "a measured one from the Crystallography Open Database"}, "ground_state": {"method": "r²SCAN+U", "program": "dft", "energy_above_hull_meV_per_atom": 3, "magnetic_order": "antiferromagnetic"}, "notes_on_the_results": {"notes": ["Electrons: 750 mₑ at 2° from c, 1400 along b and 5500 at 2° from the normal to the bc plane, with a harmonic mean of 1300. Their density-of-states mass, with all bands and valleys, is 28.0 mₑ. Two bands of one spin meet at the edge, to within 5 meV.", "Holes: 24.4 mₑ along b, 170 at 19° from the normal to the bc plane and 740 at 19° from c, with a harmonic mean of 62. Their density-of-states mass, with all bands and valleys, is 14.1 mₑ. At the edge's own wavevector, the next band of its spin lies 0.01 eV lower. Among the states within 0.1 eV of the edge, that vertical distance falls to zero.", "The magnetic cell is twice as large as the crystal's primitive cell. That folds the bands, so the next band can be the same one, brought from another wavevector.", "The interpolation failed our checks on a uniform k-mesh of 48 points, so these masses are from one of 100, with any finer points near the band edges."], "on_the_method": {"known_error": "We have no test on magnets or on bands as narrow as its electrons' and holes', whose masses depend strongly on the functional and the U, and whose real carriers often hop as small polarons."}}, "run_times": {"this_property": ["r²SCAN+U single point with band energies, 18 runs (148 atoms, 30 k-points, spin-polarised): from 1.7 min (bands at 1 k-point) to 23 min (bands at 104 k-points) on 16 vCPUs, summing to 4.1 h.", "BoltzTraP2, band interpolation and Boltzmann transport, 2 runs (148 atoms, 20 bands): 3 s (26 irreducible k-points) and 4 s (92 irreducible k-points) on 4 vCPUs (AMD EPYC).", "Together these used 66 vCPU-hours."]}}